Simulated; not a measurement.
{"formula": "ScSiTe3", "space_group": "P-31m", "property": "point defect", "of": {"defect": "Si vacancy"}, "method": {"name": "HSE06 supercell at one k-point, with the atoms held where r²SCAN+rVV10 left them after a search in PBEsol, and corrected for its size", "program": "VASP 6.6.1, with our DFT code for the band gap and the permittivities, and pydefect 0.10.1 for the correction", "known_error": "This sort of defect wasn't checked systematically, but donors' levels deeper than 0.1 eV were 0.3 eV from measured ones on average, and anion vacancies' 0.5 eV."}, "notes": ["Charges from +2 to −2 were calculated, in a supercell of 50 atoms whose images lie 10.0 Å apart. There, at one mean-value k-point, away from Γ, VASP relaxed 18 defect structures with PBEsol, and then, with r²SCAN+rVV10, the best at each charge that the defect held. A relaxation stops, often at its first step in the second functional, once it is predicted to gain under 4 meV more in the first or 8 meV in the second, and that gain is counted. One that runs out of steps may have up to 50 meV left. The size correction (after Kumagai and Oba) uses a static permittivity of 7.0 to 15.7 by axis.", "Only the nearest neighbours are listed, so longer bonds may be left out.", "The remaining notes are on the crystal's structure and ground state.", "Without spin–orbit coupling, a narrow gap in r²SCAN+rVV10 of a compound of Sb, Te, Hg or Tl can be too wide as well as too narrow.", "With spin–orbit coupling a gap in r²SCAN+rVV10 is usually too narrow, so it needn't be nearer the real one than the gap without."], "caution": "Some of these results are doubtful; see the notes after them.", "structure": {"cell": {"a": 7.023, "c": 7.161}, "sites": [["Sc", "2c", "1/3", "2/3", 0], ["Si", "2e", 0, 0, 0.1596], ["Te", "6k", 0.3433, 0, 0.2591]], "relaxed_in": "r²SCAN+rVV10", "starting_structure": "a guess, made by putting other elements into another crystal's structure, and relaxing or resizing it with learned potentials"}, "values": {"host_band_gap_eV": 1.24, "stable_charges": [2, 1, 0, -1, -2], "further_charges_may_be_stable": true, "transition_levels": [{"charges": "+2/+1", "above_valence_band_eV": 0.38, "below_conduction_band_eV": 0.86}, {"charges": "+1/0", "above_valence_band_eV": 0.48, "below_conduction_band_eV": 0.76}, {"charges": "0/-1", "above_valence_band_eV": 0.73, "below_conduction_band_eV": 0.51}, {"charges": "-1/-2", "above_valence_band_eV": 0.83, "below_conduction_band_eV": 0.41}]}, "ground_state": {"method": "r²SCAN+rVV10", "program": "our DFT code", "energy_above_hull_meV_per_atom": 0, "magnetic_order": "none"}, "notes_on_the_results": {"notes": ["VASP then ran HSE06 on five of the defect's structures and on the perfect cell, with the atoms held. Those are the states that were stable in r²SCAN or might become so, and the hybrid hasn't tested any other charge. The valence-band top is the perfect cell's highest level, moved by r²SCAN's step from its k-point to the true top, and the gap of 1.2 eV is HSE06's by our DFT code. These values leave out spin–orbit coupling, which narrows the ground state's gap by 0.24 eV.", "As the Fermi level rises through the gap, the defect's charge goes from +2 to +1, then 0, then −1, then −2. (+2/+1) lies 0.38 eV above the valence-band top and 0.86 eV below the conduction-band bottom. (+1/0) lies 0.48 eV above the valence-band top and 0.76 eV below the conduction-band bottom. (0/−1) lies 0.73 eV above the valence-band top and 0.51 eV below the conduction-band bottom. (−1/−2) lies 0.83 eV above the valence-band top and 0.41 eV below the conduction-band bottom.", "Counting from the valence-band top, the study from r²SCAN+rVV10's energies, in the same gap, has (+2/+1) at 0.25 eV; (+1/0) at 0.47 eV; (0/−2) at 0.67 eV.", "At a charge of 0, one Te atom nearby moves 1.3 Å towards the site, and then has 1 Si at 2.61 Å, 1 Te at 2.84 Å and 2 Sc at 2.95 to 3.03 Å, and 4 atoms have between them formed 1 Si–Te bond of 2.51 Å and 1 Te–Te bond of 2.84 Å. At a charge of −1, with one unpaired electron and 40% of the atoms' spin on one Te, its nearest Si (at first 2.29 Å away) moves about 0.25 Å inwards, and its 3 nearest Te (at first 2.51 Å away) move by up to 0.1 Å outwards and 0.7 Å inwards, and one Si and one Te have formed a bond of 2.56 Å. At a charge of +1, with one unpaired electron and 57% of the atoms' spin on one Te, one Te atom nearby moves 1.6 Å towards the site, and then has 1 Si at 2.59 Å, 1 Te at 2.83 Å and 2 Sc at 3.01 to 3.05 Å, and 4 atoms have between them formed 1 Si–Te bond of 2.50 Å and 1 Te–Te bond of 2.83 Å. At a charge of −2, its nearest Si (at first 2.29 Å away) moves about 0.3 Å inwards, and its 3 nearest Te (at first 2.51 Å away) move by up to 0.1 Å outwards and 0.7 Å inwards, and one Si and one Te have formed a bond of 2.57 Å. At a charge of +2, one Te atom nearby moves 2.2 Å towards the site, and then has 1 Si at 2.57 Å, 1 Te at 2.80 Å and 2 Sc at 3.05 to 3.12 Å, and 6 atoms have between them formed 1 Si–Te bond of 2.49 Å and 3 Te–Te bonds of 2.80 to 3.28 Å.", "The study in r²SCAN has these doubts, which the hybrid hasn't tested. Two or more of the vacancy's holes can bond the anions around it in many ways, and the search began from few of those. In our tests on cations' vacancies a wider one lowered some states by over 1 eV, and changed the stable charges of 25 of 38, mostly by adding a positive one low in the gap. So at the charges that hold that many holes the energy may be too high, and a stable charge or a level may be missing or wrong.", "The charges +1 and −1 are stable by 0.05 eV at most, which is within this method's error, so they may not all be stable."]}, "run_times": {"this_property": ["Our DFT code, r²SCAN single point, 2 runs (10 atoms): 10 s (150 k-points) and 14 s (4×4×4 k-mesh) on 4 vCPUs.", "Our DFT code, r²SCAN single point with band energies (10 atoms, 81 k-points, bands at 66 k-points): 8 s on 16 vCPUs (AMD EPYC).", "Our DFT code, r²SCAN single point with band energies, 4 runs (10 atoms): from 11 s (4×4×4 k-mesh, bands at 4 k-points) to 22 s (81 k-points, bands at 35 k-points) on 4 vCPUs, summing to 62 s.", "Our DFT code, HSE06 single point with band energies (10 atoms, 4×4×4 k-mesh, bands at 4 k-points): 1.7 min on 16 vCPUs (AMD EPYC).", "Our DFT code, r²SCAN DFPT Γ-point phonons, permittivity and Born charges with their ground state (10 atoms, 81 k-points, further k-points of its own for the field's response): 59 s on 16 vCPUs (AMD EPYC).", "pydefect, finite-size charge corrections, 22 runs: 2 to 3 s each on 4 vCPUs, summing to 53 s.", "Its runs, timed or not, include those on the perfect crystal, and the semilocal search for the defect's structures."]}}